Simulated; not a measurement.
{"material": "monolayer MoTe₂ on Pb(100)", "family": "contacts to monolayer semiconductors", "design": {"channel": "MoTe2", "contact": "Pb", "face": "(100)"}, "system": "monolayer MoTe₂ on Pb(100)", "channel": "MoTe₂", "contact": "Pb", "contact_structure": "fcc", "contact_face": "(100)", "method": "One unstrained sheet on a slab of the contact, relaxed in r²SCAN+rVV10 by our DFT code, with 0.1 eV of Gaussian smearing, from a structure that the learned potential PET-MAD had chosen and relaxed. The free sheet's HSE06 band edges, with spin–orbit shifts from r²SCAN in VASP, are placed by the electrostatic potential at the sheet's innermost atoms. The values are the cells' weighted mean.", "check_against_measurements": {"summary": "Against published spectra of 18 monolayers on clean conductors (such as those of Bruix et al.), hole barriers were 0.20 eV off (root mean square, and 0.64 at worst), and the change from one channel to another 0.13 eV off, while three monolayer transistors' electron barriers (Xing et al. and Liu et al.) were 0.16 to 0.63 eV under the calculated ones. The change from one contact to another is much less sure: in those spectra it was 0.23 eV off, no better than predicting no change (0.20), and in devices, mostly of thicker flakes that were calculated as one sheet, it was 0.34 eV off against 0.42, a gain that rests on one laboratory's series, with only 5 of 14 large calculated changes measured at half their size or more. One more measured contact gave no result, as its relaxation didn't settle. A later comparison, with one spectrum each of MoSSe, WSSe, PtTe₂, phosphorene, arsenene and PbI₂ (such as that of Sakano et al.), was worse: their hole barriers were 0.38 eV off (0.73 for phosphorene), and a change of channel 0.41 eV, against 0.73 for predicting none. Beyond those, only the dichalcogenides of Mo and W, PtSe₂, InSe and GaSe were compared. The other properties, the metallic compounds and most of the other contacts weren't.", "properties": {"electron barrier": {"bar": "missed, with an error of 0.23 eV in a change of contact in spectra, against 0.20 for predicting no change, though it met the bar in devices and, over all the spectra, for a change of channel", "least_change_taken_as_resolved": "0.45 eV"}, "hole barrier": {"bar": "missed, with an error of 0.23 eV in a change of contact in spectra, against 0.20 for predicting no change, though it met the bar in devices and, over all the spectra, for a change of channel", "least_change_taken_as_resolved": "0.45 eV"}}, "failed": {"a barrier's change between two contacts, against spectra": "an error in a change of 0.23 eV, against a bar of 0.40 and 0.20 for predicting no change, though it beat that against devices"}}, "limits": "This is an ideal, clean and static contact to an undoped sheet, unlike a metal that is evaporated straight onto one. The free sheet's edges are moved rigidly, which leaves out the contact's screening of the gap and the mixing of their states. Barriers read from transistors can be far lower. Only pure Fe, Co and Ni have spin, and no charge density wave is looked for, though a contact's free top layer can relax into one. The sheet can shift one thin slab's work function by up to about 0.3 eV.", "definitions": "The electron barrier is the sheet's conduction edge less the Fermi level, and the hole barrier the Fermi level less its valence edge. The spacing is between the two facing planes of atoms. The work of separation parts the two without letting either relax.", "free_sheet": {"structure": "2H", "lattice_A": [3.539, 3.539], "ionisation_energy_eV": 5.079, "electron_affinity_eV": 3.703}, "values": {"electron_barrier_eV": 0.453, "hole_barrier_eV": 0.922, "work_function_of_slab_underside_eV": 3.976, "vacuum_level_change_on_adding_sheet_eV": 0.187, "rigid_work_of_separation_J_per_m2": 0.363, "spacing_between_outer_planes_A": 3.462}, "cells": [{"contact_thickness": "4 planes", "contact_strains": [0.0102, -0.0001], "area_A2": 86.76, "weight": 0.5, "values": {"electron_barrier_eV": 0.467, "hole_barrier_eV": 0.909, "work_function_of_slab_underside_eV": 4.059, "vacuum_level_change_on_adding_sheet_eV": 0.118, "rigid_work_of_separation_J_per_m2": 0.349, "spacing_between_outer_planes_A": 3.501}, "largest_force_eV_per_A": 0.016, "structure_from_learned_potential": {"cell_A": [[3.539, 0.0, 0.0], [-0.0, 24.517, 0.0], [0.0, 0.0, 28.52]], "symbols": ["Mo", "Te", "Te", "Mo", "Te", "Te", "Mo", "Te", "Te", "Mo", "Te", "Te", "Mo", "Te", "Te", "Mo", "Te", "Te", "Mo", "Te", "Te", "Mo", "Te", "Te", "Pb", "Pb", "Pb", "Pb", "Pb", "Pb", "Pb", "Pb", "Pb", "Pb", "Pb", "Pb", "Pb", "Pb", "Pb", "Pb", "Pb", "Pb", "Pb", "Pb", "Pb", "Pb", "Pb", "Pb", "Pb", "Pb", "Pb", "Pb"], "positions_A": [[2.503, 6.61, 19.541], [2.497, 8.652, 21.327], [2.494, 8.652, 17.727], [4.265, 9.675, 19.537], [4.272, 11.69, 21.36], [4.276, 11.749, 17.769], [2.502, 12.745, 19.588], [2.495, 14.744, 21.432], [2.492, 14.824, 17.835], [4.262, 15.804, 19.663], [4.27, 17.818, 21.494], [4.274, 17.877, 17.908], [2.5, 18.873, 19.719], [2.494, 20.908, 21.52], [2.491, 20.913, 17.924], [4.261, 21.93, 19.725], [4.269, 23.998, 21.488], [4.272, 23.947, 17.902], [2.499, 24.999, 19.679], [2.497, 27.077, 21.421], [2.493, 26.996, 17.82], [4.265, 28.057, 19.601], [4.273, 30.13, 21.349], [4.279, 30.07, 17.756], [0.008, 21.003, 14.417], [-0.002, 17.514, 14.41], [0.018, 14.017, 14.411], [-0.024, 10.508, 14.401], [0.016, 7.006, 14.402], [-0.024, 3.492, 14.408], [0.019, -0.009, 14.407], [1.769, 22.766, 12.067], [1.769, 19.264, 12.067], [1.769, 15.761, 12.067], [1.769, 12.259, 12.067], [1.769, 8.756, 12.067], [1.769, 5.254, 12.067], [1.769, 1.751, 12.067], [3.539, 0.0, 9.32], [3.539, 21.015, 9.32], [3.539, 17.512, 9.32], [3.539, 14.01, 9.32], [3.539, 10.508, 9.32], [3.539, 7.005, 9.32], [3.539, 3.502, 9.32], [1.769, 1.751, 7.0], [1.769, 22.766, 7.0], [1.769, 19.264, 7.0], [1.769, 15.761, 7.0], [1.769, 12.259, 7.0], [1.769, 8.756, 7.0], [1.769, 5.254, 7.0]]}, "structure_after_dft": {"cell_A": [[3.539, 0.0, 0.0], [-0.0, 24.517, 0.0], [0.0, 0.0, 28.52]], "symbols": ["Mo", "Te", "Te", "Mo", "Te", "Te", "Mo", "Te", "Te", "Mo", "Te", "Te", "Mo", "Te", "Te", "Mo", "Te", "Te", "Mo", "Te", "Te", "Mo", "Te", "Te", "Pb", "Pb", "Pb", "Pb", "Pb", "Pb", "Pb", "Pb", "Pb", "Pb", "Pb", "Pb", "Pb", "Pb", "Pb", "Pb", "Pb", "Pb", "Pb", "Pb", "Pb", "Pb", "Pb", "Pb", "Pb", "Pb", "Pb", "Pb"], "positions_A": [[2.504, 6.61, 19.523], [2.494, 8.654, 21.314], [2.49, 8.662, 17.72], [4.262, 9.682, 19.528], [4.272, 11.689, 21.366], [4.276, 11.767, 17.776], [2.505, 12.75, 19.599], [2.494, 14.742, 21.457], [2.49, 14.843, 17.862], [4.262, 15.81, 19.693], [4.272, 17.819, 21.536], [4.276, 17.884, 17.945], [2.505, 18.87, 19.758], [2.494, 20.916, 21.554], [2.49, 20.905, 17.959], [4.262, 21.927, 19.752], [4.272, 24.009, 21.501], [4.276, 23.93, 17.912], [2.504, 24.989, 19.681], [2.495, 27.084, 21.41], [2.491, 26.983, 17.819], [4.263, 28.054, 19.588], [4.272, 30.135, 21.333], [4.276, 30.069, 17.745], [0.013, 21.011, 14.346], [-0.015, 17.512, 14.342], [0.018, 14.022, 14.346], [-0.016, 10.509, 14.339], [0.003, 7.015, 14.339], [0.007, 3.492, 14.336], [-0.011, -0.003, 14.338], [1.769, 22.766, 12.017], [1.769, 19.264, 12.017], [1.769, 15.761, 12.017], [1.769, 12.259, 12.017], [1.769, 8.756, 12.017], [1.769, 5.254, 12.017], [1.769, 1.751, 12.017], [3.539, 0.0, 9.339], [3.539, 21.015, 9.339], [3.539, 17.512, 9.339], [3.539, 14.01, 9.339], [3.539, 10.508, 9.339], [3.539, 7.005, 9.339], [3.539, 3.502, 9.339], [1.769, 1.751, 7.051], [1.769, 22.766, 7.051], [1.769, 19.264, 7.051], [1.769, 15.761, 7.051], [1.769, 12.259, 7.051], [1.769, 8.756, 7.051], [1.769, 5.254, 7.051]]}}, {"contact_thickness": "5 planes", "contact_strains": [0.0102, -0.0001], "area_A2": 86.76, "weight": 0.5, "values": {"electron_barrier_eV": 0.44, "hole_barrier_eV": 0.936, "work_function_of_slab_underside_eV": 3.892, "vacuum_level_change_on_adding_sheet_eV": 0.256, "rigid_work_of_separation_J_per_m2": 0.377, "spacing_between_outer_planes_A": 3.423}, "largest_force_eV_per_A": 0.012, "structure_from_learned_potential": {"cell_A": [[3.539, 0.0, 0.0], [-0.0, 24.517, 0.0], [0.0, 0.0, 30.862]], "symbols": ["Mo", "Te", "Te", "Mo", "Te", "Te", "Mo", "Te", "Te", "Mo", "Te", "Te", "Mo", "Te", "Te", "Mo", "Te", "Te", "Mo", "Te", "Te", "Mo", "Te", "Te", "Pb", "Pb", "Pb", "Pb", "Pb", "Pb", "Pb", "Pb", "Pb", "Pb", "Pb", "Pb", "Pb", "Pb", "Pb", "Pb", "Pb", "Pb", "Pb", "Pb", "Pb", "Pb", "Pb", "Pb", "Pb", "Pb", "Pb", "Pb", "Pb", "Pb", "Pb", "Pb", "Pb", "Pb", "Pb"], "positions_A": [[2.64, 4.326, 22.064], [2.638, 6.394, 23.826], [2.635, 6.341, 20.232], [4.405, 7.39, 22.014], [4.412, 9.465, 23.761], [4.417, 9.397, 20.165], [2.642, 10.455, 21.947], [2.637, 12.515, 23.71], [2.633, 12.477, 20.109], [4.405, 13.519, 21.906], [4.412, 15.554, 23.702], [4.416, 15.57, 20.103], [2.642, 16.586, 21.916], [2.637, 18.598, 23.742], [2.635, 18.656, 20.145], [4.404, 19.649, 21.969], [4.412, 21.657, 23.804], [4.414, 21.724, 20.212], [2.643, 22.715, 22.031], [2.638, 24.735, 23.853], [2.637, 24.774, 20.26], [4.406, 25.778, 22.07], [4.411, 27.824, 23.862], [4.413, 27.815, 20.271], [0.01, 21.042, 16.874], [0.02, 17.532, 16.862], [-0.042, 14.012, 16.854], [0.077, 10.488, 16.862], [-0.059, 6.979, 16.873], [0.038, 3.484, 16.879], [-0.016, 0.012, 16.884], [1.769, 22.766, 14.453], [1.769, 19.264, 14.453], [1.769, 15.761, 14.453], [1.769, 12.259, 14.453], [1.769, 8.756, 14.453], [1.769, 5.254, 14.453], [1.769, 1.751, 14.453], [3.539, 0.0, 11.948], [3.539, 21.015, 11.948], [3.539, 17.512, 11.948], [3.539, 14.01, 11.948], [3.539, 10.508, 11.948], [3.539, 7.005, 11.948], [3.539, 3.502, 11.948], [1.769, 1.751, 9.35], [1.769, 22.766, 9.35], [1.769, 19.264, 9.35], [1.769, 15.761, 9.35], [1.769, 12.259, 9.35], [1.769, 8.756, 9.35], [1.769, 5.254, 9.35], [0.0, 3.502, 7.0], [0.0, 0.0, 7.0], [0.0, 21.015, 7.0], [0.0, 17.512, 7.0], [0.0, 14.01, 7.0], [0.0, 10.508, 7.0], [0.0, 7.005, 7.0]]}, "structure_after_dft": {"cell_A": [[3.539, 0.0, 0.0], [-0.0, 24.517, 0.0], [0.0, 0.0, 30.862]], "symbols": ["Mo", "Te", "Te", "Mo", "Te", "Te", "Mo", "Te", "Te", "Mo", "Te", "Te", "Mo", "Te", "Te", "Mo", "Te", "Te", "Mo", "Te", "Te", "Mo", "Te", "Te", "Pb", "Pb", "Pb", "Pb", "Pb", "Pb", "Pb", "Pb", "Pb", "Pb", "Pb", "Pb", "Pb", "Pb", "Pb", "Pb", "Pb", "Pb", "Pb", "Pb", "Pb", "Pb", "Pb", "Pb", "Pb", "Pb", "Pb", "Pb", "Pb", "Pb", "Pb", "Pb", "Pb", "Pb", "Pb"], "positions_A": [[2.644, 4.321, 22.065], [2.637, 6.391, 23.828], [2.634, 6.334, 20.236], [4.405, 7.384, 22.014], [4.412, 9.464, 23.762], [4.415, 9.39, 20.17], [2.643, 10.45, 21.945], [2.636, 12.518, 23.706], [2.633, 12.471, 20.112], [4.405, 13.518, 21.9], [4.412, 15.559, 23.695], [4.414, 15.568, 20.1], [2.644, 16.587, 21.906], [2.636, 18.602, 23.734], [2.633, 18.66, 20.139], [4.404, 19.653, 21.958], [4.413, 21.659, 23.798], [4.415, 21.731, 20.205], [2.645, 22.716, 22.025], [2.636, 24.734, 23.852], [2.634, 24.779, 20.259], [4.404, 25.776, 22.069], [4.412, 27.822, 23.865], [4.415, 27.814, 20.273], [-0.015, 21.029, 16.772], [0.023, 17.532, 16.759], [-0.022, 14.019, 16.752], [0.023, 10.506, 16.752], [-0.018, 6.989, 16.76], [0.008, 3.486, 16.773], [0.005, -0.0, 16.779], [1.769, 22.766, 14.417], [1.769, 19.264, 14.417], [1.769, 15.761, 14.417], [1.769, 12.259, 14.417], [1.769, 8.756, 14.417], [1.769, 5.254, 14.417], [1.769, 1.751, 14.417], [3.539, 0.0, 11.949], [3.539, 21.015, 11.949], [3.539, 17.512, 11.949], [3.539, 14.01, 11.949], [3.539, 10.508, 11.949], [3.539, 7.005, 11.949], [3.539, 3.502, 11.949], [1.769, 1.751, 9.39], [1.769, 22.766, 9.39], [1.769, 19.264, 9.39], [1.769, 15.761, 9.39], [1.769, 12.259, 9.39], [1.769, 8.756, 9.39], [1.769, 5.254, 9.39], [0.0, 3.502, 7.099], [0.0, 0.0, 7.099], [0.0, 21.015, 7.099], [0.0, 17.512, 7.099], [0.0, 14.01, 7.099], [0.0, 10.508, 7.099], [0.0, 7.005, 7.099]]}}], "run_times": ["starting structure from the learned potential PET-MAD, 2 runs (52 to 59 atoms): 23 to 24 s each on 16 vCPUs (AMD EPYC).", "r²SCAN+rVV10 relaxation in our DFT code, 2 runs (52 to 59 atoms): 607 to 838 s each on 16 vCPUs (AMD EPYC).", "r²SCAN+rVV10 single point in our DFT code, 2 runs (52 to 59 atoms): 168 to 260 s each on 16 vCPUs (AMD EPYC).", "r²SCAN+rVV10 single points on the whole and its two parts in our DFT code, 2 runs (52 to 59 atoms): 248 to 285 s each on 16 vCPUs (AMD EPYC)."]}